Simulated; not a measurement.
{"formula": "C6H7N3", "space_group": "P2_1/c", "property": "effective masses", "method": {"name": "r²SCAN+rVV10 without spin–orbit coupling or phonons, as the bare bands' conductivity masses, averaged over each edge's carriers at 300 K", "program": "The DFT code and BoltzTraP2 26.3.1"}, "notes": ["A carrier's mass is the harmonic mean over directions.", "The distance to the next band is the least at one k-point, among the states within 0.1 eV of the edge.", "Values are capped at 50 mₑ. A heavier mass is only rough, and the interpolation's noise can make it far too light.", "Coordinates of k are in the reciprocal axes of the conventional cell.", "The remaining notes are on the crystal's structure and ground state.", "In a crystal of molecules, the gap in r²SCAN+rVV10 was typically 35 to 45% narrower than by G₀W₀ in our tests."], "caution": "Some of these results are doubtful; see the notes after them.", "values": {"electron_mass_mₑ": 2.2, "electron_masses_by_direction_mₑ": {"normal to the ab plane": 0.89, "along a": 5.1, "along b": "over 50"}, "electron_density_of_states_mass_mₑ": 3.8, "effective_density_of_conduction_states_at_300_K_per_cm3": 1.9e+20, "conduction_bottom_at": "zone-boundary point k = (0.5, 0, 0)", "distance_to_the_next_conduction_band_eV": 0.0, "hole_mass_mₑ": 4.0, "hole_masses_by_direction_mₑ": {"along b": 2.1, "at 8° from the normal to the ab plane": 4.4, "at 8° from a": 20}, "hole_density_of_states_mass_mₑ": 6.9, "effective_density_of_valence_states_at_300_K_per_cm3": 4.5e+20, "valence_top_at": "near k = (0.31, 0, 0.18)", "distance_to_the_next_valence_band_eV": 0.0}, "structure": {"cell": {"a": 3.814, "b": 15.291, "c": 10.613, "beta": 95.24}, "sites": [["C", "4e", 0.048, 0.1999, 0.3662], ["C", "4e", 0.1431, 0.1063, 0.8696], ["C", "4e", 0.1087, 0.5353, 0.829], ["C", "4e", 0.1471, 0.7268, 0.2463], ["C", "4e", 0.1765, 0.6897, 0.7999], ["C", "4e", 0.324, 0.6585, 0.3151], ["H", "4e", 0.0356, 0.6133, 0.5562], ["H", "4e", 0.1424, 0.009, 0.6465], ["H", "4e", 0.263, 0.0418, 0.8778], ["H", "4e", 0.2341, 0.0135, 0.2729], ["H", "4e", 0.3478, 0.1559, 0.8834], ["H", "4e", 0.2735, 0.55, 0.9156], ["H", "4e", 0.3304, 0.6857, 0.8908], ["N", "4e", 0.0485, 0.6151, 0.7551], ["N", "4e", 0.206, 0.1709, 0.4554], ["N", "4e", 0.4715, 0.6017, 0.3698]], "relaxed_in": "r²SCAN+rVV10", "starting_structure": "a measured one from the Crystallography Open Database"}, "ground_state": {"method": "r²SCAN+rVV10", "program": "dft", "energy_above_hull_meV_per_atom": 278, "magnetic_order": "none"}, "notes_on_the_results": {"notes": ["Electrons, whose edge lies at the zone-boundary point k = (0.5, 0, 0): 0.89 mₑ normal to the ab plane, 5.14 along a and 56 along b, with a harmonic mean of 2.25. Their density-of-states mass, with all bands and valleys, is 3.80 mₑ. At the edge's own wavevector, the next band lies 0.02 eV higher. Among the states within 0.1 eV of the edge, that vertical distance falls to zero.", "The remaining notes are on the crystal's structure and ground state.", "Its volume ends 9% smaller than in the measured structure from which it began. The calculation leaves out thermal and zero-point expansion."], "on_the_method": {"known_error": "We have no test on crystals of molecules or on bands as narrow as its holes', whose masses depend strongly on the functional, and whose real carriers often hop as small polarons."}}, "run_times": {"this_property": ["r²SCAN+rVV10 single point with band energies, 6 runs (64 atoms, 20 k-points): from 5 s (bands at 1 k-point) to 42 s (bands at 320 k-points) on 16 vCPUs (AMD EPYC), summing to 2.5 min.", "BoltzTraP2, band interpolation and Boltzmann transport (64 atoms, 8 bands, 493 irreducible k-points): 4 s on 4 vCPUs (AMD EPYC).", "Together these used 41 vCPU-minutes."]}}